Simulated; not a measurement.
{"formula": "LaRh3Si2", "space_group": "P6/mmm", "property": "surface energy and work function", "of": {"face": "(0 0 0 1)", "termination": "half a plane of LaSi2, with 3 Rh at 1.82 Å beneath it as cut"}, "method": {"name": "r²SCAN on a slab", "program": "dft"}, "notes": ["The cut leaves half of one plane on each side, and a face that ends in a whole plane can have very different values.", "The cut breaks 21.9 La–Rh (3.35 Å), 21.9 Rh–Si (2.44 Å), 7.3 La–Si (3.25 Å) and 3.6 La–La (3.63 Å) bonds per nm², for the two new faces together.", "The slab is bare and stoichiometric. A learned potential (PET-OMat) chose its cut and starting positions, from which r²SCAN relaxed it, with its middle held.", "The remaining notes are on the crystal's structure and ground state.", "A real form can lie above another if it is made at high pressure or temperature. DFT can also misrank two forms, as r²SCAN puts rutile above anatase, and hcp Co above bcc."], "caution": "Some of these results are doubtful; see the notes after them.", "structure": {"cell": {"a": 5.625, "c": 3.635}, "sites": [["La", "1a", 0, 0, 0], ["Rh", "3g", 0.5, 0, 0.5], ["Si", "2c", "1/3", "2/3", 0]], "relaxed_in": "r²SCAN", "starting_structure": "a calculated one from the Materials Project", "slab": {"atoms": 48, "thickness_A": 14.5, "surface_cell": {"a": 5.63, "b": 9.74, "gamma": 90.0}}}, "values": {"surface_energy_J_per_m2": null, "work_function_eV": null}, "ground_state": {"method": "r²SCAN", "program": "dft", "energy_above_hull_meV_per_atom": 44, "magnetic_order": "none"}, "notes_on_the_results": {"notes": ["More than 3.5 Å below the face, neighbouring atoms move 0.5 Å against each other as the slab relaxes, so it may no longer be a piece of this crystal. So its figures are unreliable, and none is given as a value.", "The remaining notes are on the crystal's structure and ground state.", "The crystal lies 44 meV per atom above another structure of this formula, one from the Materials Project in space group Imma."], "on_the_method": {"known_error": "None applies, since it gives no value."}}, "run_times": {"this_property": ["The learned potential PET-OMat, first guess at the structure, which DFT may not use (6 atoms): 9 s on 4 vCPUs (Intel Xeon).", "The learned potential PET-OMat, screening and relaxations of candidate slabs, 3 runs (at most 112 atoms): from 49 s (1 face) to 4.7 min (11 faces) on 16 vCPUs (AMD EPYC), summing to 6.6 min.", "r²SCAN relaxation in a fixed cell, 6 runs (cell with vacuum): from 19 s (24 atoms, 49 k-points, 5 steps) to 2.5 min (36 atoms, 36 k-points, 11 steps) on 16 vCPUs (AMD EPYC), summing to 7.3 min.", "r²SCAN single point, 9 runs: from 14 s (24 atoms, 100 k-points, cell with vacuum) to 2.4 min (60 atoms, 45 k-points, cell with vacuum) on 16 vCPUs (AMD EPYC), summing to 8.0 min.", "r²SCAN single point, 3 runs (6 atoms): from 12 s (1,800 k-points) to 41 s (2,430 k-points) on 4 vCPUs, summing to 93 s.", "Together these used 6.0 vCPU-hours.", "These runs were for 6 cuts of its faces together."]}}